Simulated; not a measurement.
{"formula": "CsBr2F7", "space_group": "P2_1/c", "property": "electric field gradients and quadrupole couplings", "method": {"name": "r²SCAN", "program": "dft", "known_error": "In our tests on 74 crystals, 83 quadrupole couplings of various elements lay typically 10% from the measured ones, and within 25% four times in five, though small ones can be far off."}, "notes": ["The gradients are for atoms at rest. Vzz is the tensor's principal value of largest size. A coupling is the size of eQVzz/h, for the isotope's tabulated quadrupole moment Q (Stone, IAEA, INDC(NDS)-0833, 2021). A site's number counts its element's sites in the structure's order.", "The remaining notes are on the crystal's structure and ground state.", "The gap of a halide in r²SCAN is typically 25 to 35% too narrow, by our tests."], "values": {"sites": {"Cs": {"Vzz_1e21_V_per_m2": 2.37, "asymmetry": 0.63, "isotope": "133Cs", "quadrupole_coupling_size_MHz": 0.196, "highest_NQR_line_MHz": 0.04}, "Br1": {"Vzz_1e21_V_per_m2": -155, "asymmetry": 0.03, "Vzz_axis": "at 89° to its shortest bond (to F)", "isotope": "79Br", "quadrupole_coupling_size_MHz": 1160, "highest_NQR_line_MHz": 580}, "Br2": {"Vzz_1e21_V_per_m2": -156, "asymmetry": 0.02, "Vzz_axis": "at 90° to its shortest bond (to F)", "isotope": "79Br", "quadrupole_coupling_size_MHz": 1163, "highest_NQR_line_MHz": 582}, "F1": {"Vzz_1e21_V_per_m2": 28.4, "asymmetry": 0.14}, "F2": {"Vzz_1e21_V_per_m2": 19.7, "asymmetry": 0.21}, "F3": {"Vzz_1e21_V_per_m2": 21.3, "asymmetry": 0.26}, "F4": {"Vzz_1e21_V_per_m2": 20.4, "asymmetry": 0.23}, "F5": {"Vzz_1e21_V_per_m2": 21.7, "asymmetry": 0.25}, "F6": {"Vzz_1e21_V_per_m2": 29.1, "asymmetry": 0.14}, "F7": {"Vzz_1e21_V_per_m2": 16.1, "asymmetry": 0.4}}}, "structure": {"cell": {"a": 7.693, "b": 8.097, "c": 14.321, "beta": 122.62}, "sites": [["Cs", "4e", 0.1231, 0.084, 0.1911], ["Br", "4e", 0.2392, 0.5765, 0.1207], ["Br", "4e", 0.4819, 0.2211, 0.0192], ["F", "4e", 0.0506, 0.5266, 0.1546], ["F", "4e", 0.083, 0.7329, 0.5431], ["F", "4e", 0.2363, 0.1547, 0.8889], ["F", "4e", 0.2703, 0.7219, 0.8471], ["F", "4e", 0.3881, 0.1118, 0.6987], ["F", "4e", 0.4187, 0.0848, 0.0958], ["F", "4e", 0.4648, 0.6167, 0.0807]], "relaxed_in": "r²SCAN", "starting_structure": "a calculated one from the Materials Project"}, "ground_state": {"method": "r²SCAN", "program": "dft", "energy_above_hull_meV_per_atom": 0, "magnetic_order": "none"}, "notes_on_the_results": {"notes": ["By Löwdin's projections, Br1's p orbital along the axis of Vzz holds 1.98 electrons, and the two across it 0.81 each on average; Br2's p orbital along the axis of Vzz holds 1.98 electrons, and the two across it 0.81 each on average. These counts move charge from anions to cations, so they compare only between sites with like neighbours, and to about 0.03 electron. In our tests such counts followed large changes of a gradient, but not always those of about 10%."]}, "run_times": {"this_property": ["r²SCAN single point with electric field gradients (40 atoms, 60 k-points): 21 s on 16 vCPUs (AMD EPYC).", "r²SCAN single point (40 atoms, 60 k-points): 35 s on 16 vCPUs (AMD EPYC).", "Together these used 15 vCPU-minutes."]}}